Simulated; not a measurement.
{"formula": "CuZnP2O7", "space_group": "P-1", "property": "Bader charges", "method": {"name": "r²SCAN+U (U = 3 eV on Cu), with Bader's analysis of the density", "program": "our DFT code", "known_error": "In our tests on over 100 crystals, our DFT code's and VASP's mean charges of an element differed by 0.01 e in the median, and by about 0.3 e at most, in perchlorates, where our DFT code's match a calculation with all the electrons."}, "notes": ["Sites are numbered by element in the order of the structure's list, and are given only where an element's atoms differ by 0.05 e or more.", "A Bader charge is not an oxidation state: in a salt it's usually smaller, and in an alloy it also counts how the atoms share the space.", "Our own script averages the atoms' charges, and gives any maximum of the density on a bond between two like atoms of a non-metal or metalloid to those atoms.", "The remaining notes are on the crystal's structure and ground state.", "In our tests on ten oxides and oxychlorides of divalent Cu, the gap in r²SCAN with a U missed measured ones by 0.4 eV on average, and was from 1.0 too narrow to 0.4 too wide.", "r²SCAN+U can choose the wrong magnetic order, or give one to a crystal that really has none."], "caution": "The crystal's structure or ground state is in some doubt; see the notes after the results.", "structure": {"cell": {"a": 5.374, "b": 6.318, "c": 7.446, "alpha": 98.54, "beta": 88.33, "gamma": 108.12}, "sites": [["Cu", "2i", 0.2246, 0.1593, 0.3199], ["Zn", "2i", 0.1749, 0.6574, 0.8531], ["P", "2i", 0.2724, 0.197, 0.8812], ["P", "2i", 0.3184, 0.6895, 0.4094], ["O", "2i", 0.1028, 0.9518, 0.8225], ["O", "2i", 0.1041, 0.3507, 0.9265], ["O", "2i", 0.1447, 0.4519, 0.3334], ["O", "2i", 0.1949, 0.8686, 0.392], ["O", "2i", 0.4128, 0.6967, 0.6036], ["O", "2i", 0.417, 0.2723, 0.7013], ["O", "2i", 0.4635, 0.2146, 0.0307]], "relaxed_in": "r²SCAN+U (U = 3 eV on Cu)", "starting_structure": "a calculated one from the Materials Project"}, "values": {"mean_charges_e": {"Cu": 1.34, "Zn": 1.48, "P": 3.89, "O": -1.52}, "charges_of_unlike_sites_e": {"O1": -1.48, "O2": -1.51, "O3": -1.48, "O4": -1.51, "O5": -1.48, "O6": -1.62, "O7": -1.53}, "mean_basin_volumes_Å3": {"Cu": 10.2, "Zn": 8.9, "P": 2.7, "O": 13.5}}, "ground_state": {"method": "r²SCAN+U", "program": "our DFT code", "energy_above_hull_meV_per_atom": 0, "magnetic_order": "antiferromagnetic"}, "notes_on_the_results": {"notes": ["The remaining notes are on the crystal's structure and ground state.", "The crystal's relaxation moved far from the starting structure."]}, "run_times": {"this_property": ["Our DFT code, r²SCAN+U single point with Bader charges (44 atoms, 96 k-points, spin-polarised): 2.2 min on 16 vCPUs (Intel Xeon)."]}}